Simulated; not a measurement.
{"formula": "C28H32O4S2", "space_group": "P-1", "property": "effective masses", "method": {"name": "r²SCAN+rVV10 without spin–orbit coupling or phonons, as the bare bands' conductivity masses, averaged over each edge's carriers at 300 K", "program": "The DFT code and BoltzTraP2 26.3.1", "known_error": "We have no test on crystals of molecules or on bands as narrow as its electrons', whose masses depend strongly on the functional, and whose real carriers often hop as small polarons."}, "notes": ["A carrier's mass is the harmonic mean over directions.", "The distance to the next band is the least at one k-point, among the states within 0.1 eV of the edge.", "A density-of-states mass gives the effective density of states at 300 K, and can lie under the conductivity mass where a band isn't parabolic.", "Values are capped at 50 mₑ. A heavier mass is only rough, and the interpolation's noise can make it far too light.", "Coordinates of k are in the reciprocal axes of the conventional cell."], "caution": "Some of these results are doubtful; see the notes after them.", "values": {"electron_mass_mₑ": 5.7, "electron_masses_by_direction_mₑ": {"at 12° from a": 2.3, "at 12° from the normal to the ac plane": 11, "normal to the ab plane": "over 50"}, "electron_density_of_states_mass_mₑ": 5.0, "effective_density_of_conduction_states_at_300_K_per_cm3": 2.8e+20, "conduction_bottom_at": "zone-boundary point k = (0, 0.5, 0)", "distance_to_the_next_conduction_band_eV": 0.76, "hole_mass_mₑ": 1.4, "hole_masses_by_direction_mₑ": {"along a": 0.51, "at 3° from the normal to the ac plane": 7.8, "normal to the ab plane": "over 50"}, "hole_density_of_states_mass_mₑ": 2.9, "effective_density_of_valence_states_at_300_K_per_cm3": 1.2e+20, "valence_top_at": "zone-boundary point k = (0, 0, 0.5)", "distance_to_the_next_valence_band_eV": 0.9}, "structure": {"cell": {"a": 5.986, "b": 6.898, "c": 14.555, "alpha": 92.18, "beta": 94.54, "gamma": 96.57}, "sites": [["C", "2i", 0.0027, 0.0535, 0.1634], ["C", "2i", -0.0007, 0.7295, 0.8138], ["C", "2i", 0.0548, 0.3932, 0.6429], ["C", "2i", 0.1441, 0.5547, 0.4071], ["C", "2i", 0.1733, 0.7784, 0.0887], ["C", "2i", 0.1841, 0.703, 0.7487], ["C", "2i", 0.1883, 0.9992, 0.1053], ["C", "2i", 0.1995, 0.5001, 0.7112], ["C", "2i", 0.2834, 0.6681, 0.4717], ["C", "2i", 0.3595, 0.7125, 0.0341], ["C", "2i", 0.3789, 0.2186, 0.6945], ["C", "2i", 0.3819, 0.3964, 0.7398], ["C", "2i", 0.3774, 0.2898, 0.4179], ["C", "2i", 0.4738, 0.5925, 0.5126], ["H", "2i", 0.0191, 0.9797, 0.2285], ["H", "2i", 0.0081, 0.7249, 0.0529], ["H", "2i", 0.0283, 0.6497, 0.8765], ["H", "2i", 0.1621, 0.0069, 0.8709], ["H", "2i", 0.165, 0.3317, 0.2196], ["H", "2i", 0.1608, 0.7978, 0.6911], ["H", "2i", 0.1799, 0.0699, 0.0391], ["H", "2i", 0.1753, 0.7105, 0.1557], ["H", "2i", 0.2532, 0.8159, 0.4896], ["H", "2i", 0.3479, 0.757, 0.785], ["H", "2i", 0.3535, 0.0535, 0.1408], ["H", "2i", 0.338, 0.5541, 0.0216], ["H", "2i", 0.3611, 0.779, 0.9671], ["H", "2i", 0.4979, 0.1126, 0.7015], ["H", "2i", 0.5126, 0.4544, 0.7926], ["H", "2i", 0.4744, 0.2462, 0.9291], ["O", "2i", 0.189, 0.3703, 0.3842], ["O", "2i", 0.4019, 0.1283, 0.3875], ["S", "2i", 0.151, 0.1716, 0.6158]], "relaxed_in": "r²SCAN+rVV10", "starting_structure": "a measured one from the Crystallography Open Database"}, "ground_state": {"method": "r²SCAN+rVV10", "program": "dft", "energy_above_hull_meV_per_atom": 144, "magnetic_order": "none"}, "notes_on_the_results": {"notes": ["Electrons, whose edge lies at the zone-boundary point k = (0, 0.5, 0): 2.29 mₑ at 12° from a, 10.8 at 12° from the normal to the ac plane and 4200 normal to the ab plane, with a harmonic mean of 5.66. Their density-of-states mass, with all bands and valleys, is 5.00 mₑ. At the edge's own wavevector, the next band lies 1.07 eV higher. Among the states within 0.1 eV of the edge, that vertical distance falls to about 0.76 eV.", "Holes, whose edge lies at the zone-boundary point k = (0, 0, 0.5): 0.51 mₑ along a, 7.81 at 3° from the normal to the ac plane and 2500 normal to the ab plane, with a harmonic mean of 1.43. Their density-of-states mass, with all bands and valleys, is 2.87 mₑ. At the edge's own wavevector, the next band lies 0.92 eV lower. Among the states within 0.1 eV of the edge, that vertical distance falls to about 0.90 eV.", "HSE06 puts the conduction bottom at zone-boundary point k = (0, 0.5, −0.5), so the electrons' masses may differ from these.", "The remaining notes are on the crystal's structure and ground state.", "Its volume ends 7% smaller than in the measured structure from which it began. The calculation leaves out thermal and zero-point expansion.", "In our tests on crystals of molecules, so narrow a gap in r²SCAN+rVV10 was typically 25 to 40% narrower than HSE06's, which may itself be too narrow."]}, "run_times": {"this_property": ["r²SCAN+rVV10 single point with band energies, 6 runs (66 atoms, 18 k-points): from 17 s (bands at 1 k-point) to 85 s (bands at 320 k-points) on 16 vCPUs, summing to 3.5 min.", "BoltzTraP2, band interpolation and Boltzmann transport (66 atoms, 2 bands, 480 irreducible k-points): 5 s on 4 vCPUs (AMD EPYC).", "Together these used 57 vCPU-minutes."]}}